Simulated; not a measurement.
{"formula": "Ba2SiSe4", "space_group": "P2_1/m", "property": "point defect", "of": {"defect": "interstitial Se"}, "method": {"name": "r²SCAN+rVV10 supercell at one k-point, searched from several starting structures in PBEsol, corrected for its size, and set against HSE06's band edges", "program": "VASP 6.6.1, with our DFT code for the band edges and the permittivity, and pydefect 0.10.1 for the correction", "known_error": "This sort of defect wasn't checked systematically, but donors' levels deeper than 0.1 eV were 0.4 eV from measured ones on average, and anion vacancies' 0.6 eV; formation energies were 0.5 eV off for Schottky and Frenkel pairs, nearly all in halides, and a like calculation of neutral oxygen vacancies was 0.8 eV off."}, "notes": ["Charges from +2 to −2 were calculated, in a supercell of 56 atoms whose images lie 11.8 Å apart. There, at one mean-value k-point, away from Γ, VASP relaxed 16 defect structures with PBEsol, and then, with r²SCAN+rVV10, the best at each charge that the defect held. A relaxation stops, often at its first step in the second functional, once it is predicted to gain under 4 meV more in the first or 8 meV in the second, and that gain is counted. One that runs out of steps may have up to 50 meV left. The size correction (after Kumagai and Oba) uses a static permittivity of 10.3 to 18.2 by axis.", "The remaining notes are on the crystal's structure and ground state.", "The gap in r²SCAN+rVV10 is typically 20 to 30% too narrow, by our tests."], "caution": "Some of these results are doubtful; see the notes after them.", "structure": {"cell": {"a": 6.878, "b": 7.03, "c": 9.194, "beta": 109.24}, "sites": [["Ba", "2e", 0.2088, 0.25, 0.0415], ["Ba", "2e", 0.2956, 0.25, 0.5813], ["Si", "2e", 0.8007, 0.25, 0.2148], ["Se", "2e", 0.589, 0.25, 0.3595], ["Se", "2e", 0.6444, 0.25, 0.9534], ["Se", "4f", 0.0112, 0.5052, 0.277]], "relaxed_in": "r²SCAN+rVV10", "starting_structure": "a calculated one from the Materials Project"}, "values": {"host_band_gap_eV": 3.25, "stable_charges": [2, 1, 0, -2], "transition_levels": [{"charges": "+2/+1", "above_valence_band_eV": 0.26, "below_conduction_band_eV": 3.0}, {"charges": "+1/0", "above_valence_band_eV": 0.5, "below_conduction_band_eV": 2.75}, {"charges": "0/-2", "above_valence_band_eV": 2.36, "below_conduction_band_eV": 0.89}], "formation_energy_with_fermi_level_at_valence_band_top_eV": {"+2": 0.31, "+1": 0.57, "0": 1.07, "-1": 3.57, "-2": 5.79}, "formation_energy_with_fermi_level_in_mid_gap_eV": 1.07, "growth_for_these_energies": {"favours_the_defect": "most", "chemical_potentials_from_elements_at_0_K_eV": {"Se": 0.0}, "in_equilibrium_with": ["elemental Se"]}, "opposite_growth": {"chemical_potentials_from_elements_at_0_K_eV": {"Se": -1.22}, "in_equilibrium_with": ["elemental Si", "solid BaSe from the Materials Project"], "adds_to_formation_energy_eV": 1.22}, "unpaired_electrons": {"+2": 0, "+1": 1, "0": 0, "-2": 0}, "capture_of_a_carrier": {"charge_before": -2, "captures": "hole", "zero_phonon_line_eV": 2.22, "relaxation_energy_eV": 0.73, "mean_phonon_energy_meV": 15, "huang_rhys_factor": 49.6, "classical_barrier_to_nonradiative_capture_eV": 0.76, "emission_peak_if_radiative_eV": 1.49, "emission_width_at_300_K_eV": 0.46}}, "ground_state": {"method": "r²SCAN+rVV10", "program": "our DFT code", "energy_above_hull_meV_per_atom": 0, "magnetic_order": "none"}, "notes_on_the_results": {"notes": ["Aligned by the mean electrostatic potential, HSE06's valence-band top lies 0.31 eV below r²SCAN+rVV10's, and its conduction-band bottom 0.18 eV above r²SCAN+rVV10's, whose gap is 2.76 eV with the supercell's settings. Unless it is said below, a deep level stays put while those edges move, so its depth changes by that edge's shift.", "The level (0/−2) takes more than one electron at once (negative U), and there the charge −1 lies 0.14 eV higher.", "At a charge of −2, it has 3 Ba at 2.88 to 3.09 Å and 4 Se at 3.13 to 3.39 Å, and one Se atom has moved 0.9 Å away from it. At a charge of 0, it has 2 Se at 2.49 to 2.64 Å, and one Se atom has moved 0.8 Å away from it. At a charge of +1, with one unpaired electron and 60% of the atoms' spin on two Se, it has 2 Se at 2.47 to 2.57 Å. At a charge of +2, it has 3 Se at 2.43 to 2.93 Å.", "At a charge of −2 the defect can capture a hole from the valence-band top, which frees 2.22 eV. The atoms then move, by 9.7 amu^½ Å in mass-weighted distance, and give 0.73 eV to phonons, so the emission peaks at 1.49 eV. Of that relaxation, 0.14 eV is the correction for the cell's size, mostly for the ions' polarisation beyond it. The motion and its forces are only those within the cell. By the forces that set off that motion, the phonons' mean energy is 15 meV, and so the Huang–Rhys factor is 50. That makes the band 0.24 eV wide at half its height in the cold, and 0.46 eV at 300 K. The two states' parabolas cross 0.76 eV up, which is the classical barrier to capture without light. Any error in HSE06's gap passes into these energies. This capture is at the level (−1/−2), 2.22 eV above the valence-band top and 1.03 eV below the conduction-band bottom. That isn't among the levels above, since the state at a charge of −1 misses being stable by 0.14 eV where it comes nearest. In that state, with one unpaired electron and 83% of the atoms' spin on two Se, it has 2 Se at 2.75 to 3.32 Å and 3 Ba at 2.99 to 3.12 Å, and one Se atom has moved 0.9 Å away from it. Stiff modes rule the phonons' mean energy, so the Huang–Rhys factor is a lower bound. The hole is taken from its band's edge, though by this method it first traps itself in this crystal, by 0.23 eV, which would lower the zero-phonon line by as much. In our tests in GaN, this method's emission peaks were 0.15 to 0.9 eV too low.", "That near the valence-band top, and at so high a charge, (+2/+1) may not lie in the gap at all, given the error of the correction for the cell's size.", "With the Fermi level less than 0.35 eV below the conduction-band bottom its energy is below zero, so it would form until it had pushed the Fermi level back.", "The level (+2/+1) lies inside r²SCAN's own valence band, and would leave the gap if it moved with that edge to HSE06's. By this method, the last hole at a charge of +2 is bound hardly more deeply, if at all, than one that traps itself in the perfect crystal, which gains 0.23 eV with its self-interaction avoided. So it may belong or pass to the host, and that charge may not be stable. Each charge's spin was chosen at a k-point that splits degenerate levels, and in PBEsol unless another came close there, so a higher one may be the true one. Only its likeliest places were calculated, so a lower one may have been missed. Only the nearest neighbours are listed, so longer bonds may be left out. HSE06 often makes so wide a gap too narrow, by a few tenths of an eV or, in the widest, by over 2 eV, so levels may lie further from one edge or both than is given, and one just inside the true gap may be missed. The edges' error also passes into the formation energies of charged states, and of those with a shallow or localised carrier.", "The remaining notes are on the crystal's structure and ground state.", "Learned potentials relaxed some other structures of this formula and put them higher, and DFT didn't calculate them, so one may still be lower."]}, "run_times": {"this_property": ["Our DFT code, r²SCAN single point, 2 runs (14 atoms): 5 s (24 k-points) and 21 s (96 k-points) on 4 vCPUs.", "Our DFT code, r²SCAN single point with band energies, 4 runs (14 atoms): from 14 s (24 k-points, bands at 11 k-points) to 31 s (24 k-points, bands at 75 k-points) on 4 vCPUs, summing to 90 s.", "Our DFT code, HSE06 single point with band energies (14 atoms, 24 k-points, bands at 1 k-point): 2.8 min on 16 vCPUs (AMD EPYC).", "Our DFT code, r²SCAN DFPT Γ-point phonons, permittivity and Born charges with their ground state (14 atoms, 36 k-points, 96-point k-mesh for the density and further k-points of its own for the field's response): 2.9 min on 16 vCPUs (AMD EPYC).", "pydefect, finite-size charge corrections, 17 runs: 2 to 3 s each on 4 vCPUs (AMD EPYC), summing to 40 s.", "Its runs, timed or not, include those on the perfect crystal, and any on an element, but not those behind its hull of competing phases."]}}